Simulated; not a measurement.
{"formula": "CaAu5Al", "space_group": "I-4m2", "property": "Bader charges", "method": {"name": "r²SCAN, with Bader's analysis of the density", "program": "our DFT code", "known_error": "In our tests on over 100 crystals, our DFT code's and VASP's mean charges of an element differed by 0.01 e in the median, and by about 0.3 e at most, in perchlorates, where our DFT code's match a calculation with all the electrons."}, "notes": ["A Bader charge is not an oxidation state: in a salt it's usually smaller, and in an alloy it also counts how the atoms share the space.", "Our own script averages the atoms' charges, and gives any maximum of the density on a bond between two like atoms of a non-metal or metalloid to those atoms.", "Electrons between the atoms, as in an electride, count as an atom's unless the density has a maximum there.", "The values leave out spin–orbit coupling."], "structure": {"cell": {"a": 7.071, "c": 5.288}, "sites": [["Ca", "2a", 0, 0, 0], ["Au", "2c", 0, 0.5, 0.25], ["Au", "8g", 0.3021, 0.3021, 0], ["Al", "2d", 0, 0.5, 0.75]], "relaxed_in": "r²SCAN", "starting_structure": "a calculated one, made by putting other elements into a structure from the Materials Project or the Crystallography Open Database and relaxing it with the learned potential PET-OMat"}, "values": {"mean_charges_e": {"Ca": 1.48, "Au": -0.64, "Al": 1.7}, "mean_basin_volumes_Å3": {"Ca": 13.1, "Au": 22.1, "Al": 8.5}}, "ground_state": {"method": "r²SCAN", "program": "our DFT code", "energy_above_hull_meV_per_atom": 13, "magnetic_order": "none"}, "run_times": {"this_property": ["Our DFT code, r²SCAN single point with Bader charges (7 atoms, 720 k-points): 22 s on 4 vCPUs (AMD EPYC)."]}}